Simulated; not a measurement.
{"formula": "VPd6Cu2", "space_group": "C2/m", "property": "orbital make-up of the electronic states", "method": {"name": "r²SCAN, with Löwdin's projections of the states", "program": "our DFT code", "known_error": "In our tests on 61 crystals, our DFT code and VASP agreed within 0.05 eV on a centre and 1 point on a share nine times in ten, but another choice of orbitals often changes a share by 10 to 60% of itself, and typically moves a centre by 0.1 eV, or by 0.3 for an early metal's d and 0.7 for a metal's p."}, "notes": ["Our DFT code projects the states on free atoms' orbitals, made orthogonal by Löwdin's method, and our own script averages over energy, so counts and shares are approximate.", "A shell's centre is the mean energy of the middle 80% of its filled states, over all its element's atoms, and its marks are the means around their 10% and 90% points. Its count includes its share of the bonds, so a formally empty shell has one too.", "Energies are from the Fermi level, and states are counted down to −12 eV, or −17 for V 3d. A shell may have gaps between its marks, so its centre is a mean and needn't be a level. Weight in a distant band can pull a mark far out, and the centre too.", "Densities of states are of both spins, and are converged to about 5%, except beside narrow peaks and in dips. Those at the Fermi level are averaged over about 0.1 eV, so beside a steep edge they take in its tail.", "The rest of the states lies in shells that aren't named, such as most elements' outer s, or in no orbital, as between the atoms. Most metals' empty p shells aren't projected on, so their neighbours' counts and shares take in part of that weight.", "The remaining notes are on the crystal's structure and ground state.", "r²SCAN can give a metal moments that are too large, or that the real one lacks, and can choose the wrong order."], "structure": {"cell": {"a": 8.419, "b": 3.914, "c": 7.992, "beta": 105.91}, "sites": [["V", "2a", 0, 0, 0], ["Pd", "4i", 0.0037, 0, 0.318], ["Pd", "4i", 0.3348, 0, 0.4446], ["Pd", "4i", 0.3381, 0, 0.1039], ["Cu", "4i", 0.3272, 0, 0.7742]], "relaxed_in": "r²SCAN", "starting_structure": "a calculated one from the Alexandria database"}, "values": {"filled_shells": {"V 3d": {"electrons_per_atom": 3.7, "centre_eV": -2.3, "lower_mark_eV": -4.8, "upper_mark_eV": -0.3}, "Pd 4d": {"electrons_per_atom": 9.3, "centre_eV": -2.93, "lower_mark_eV": -4.9, "upper_mark_eV": -0.8}, "Cu 3d": {"electrons_per_atom": 9.7, "centre_eV": -2.39, "lower_mark_eV": -4.1, "upper_mark_eV": -1.1}}, "states_at_the_fermi_level_per_eV_per_atom": 0.65, "mean_states_per_eV_per_atom_in_ranges_from_the_fermi_level": {"−1.5 to 0 eV": 1.35, "−0.3 to 0 eV": 0.84, "0 to 0.3 eV": 0.63, "0 to 1.5 eV": 0.62}, "shares_at_the_fermi_level_percent": {"Pd 4d": 55, "V 3d": 27, "Cu 3d": 5, "the rest": 12}, "states_at_the_fermi_level_per_eV_per_atom_of_its_element": {"V 3d": 1.57, "Pd 4d": 0.53, "Cu 3d": 0.15}}, "ground_state": {"method": "r²SCAN", "program": "our DFT code", "energy_above_hull_meV_per_atom": 30, "magnetic_order": "antiferromagnetic"}, "notes_on_the_results": {"notes": ["Within 1.5 eV of the Fermi level the density of states, per eV and atom and averaged over about 0.1 eV, is highest (1.86) at −1.15 eV. Within 1.5 eV of the Fermi level it is lowest (0.49) at the upper end of that range."]}, "run_times": {"this_property": ["Our DFT code, r²SCAN single point with density of states (18 atoms, 200 k-points, 1,350-point k-mesh for the density of states, spin-polarised): 5.3 min on 16 vCPUs (AMD EPYC)."]}}